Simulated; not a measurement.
{"formula": "CoCrSe2", "space_group": "Pmm2", "property": "plasma frequency and Fermi velocity", "method": {"name": "r²SCAN+rVV10", "program": "The DFT code and BoltzTraP2 26.3.1", "known_error": "In our tests on 28 metals, its plasma frequencies missed the measured ones by 13% in the median and were mostly too high, most of all in the magnets Fe and FeSn, at 1.7 and 2.6 times the measured."}, "notes": ["BoltzTraP2 interpolated the bands from 540 irreducible k-points. The sums over the Fermi surface are at 300 K, without spin–orbit coupling. The plasma frequency is Drude's, unscreened. All electrons are taken to have one mean free path λ, which isn't calculated. Correlations that make electrons heavier are left out.", "These are the figures of the magnetic order that is given, and can change much with that order.", "The remaining notes are on the crystal's structure and ground state.", "Without a U, r²SCAN+rVV10 can turn an insulating sulfide or selenide with moments into a metal, as r²SCAN did GaV₄S₈ in our tests, though most such metals had no gap in HSE06 either.", "r²SCAN+rVV10 can give a metal moments that are too large, or that the real one lacks, and can choose the wrong order.", "r²SCAN puts the magnetic metals Cr, Fe and Co too low in energy beside many of their compounds, so this crystal's energy above the hull may be too high."], "caution": "Some of these results are doubtful; see the notes after them.", "values": {"plasma_frequency_eV": 1.5, "rms_fermi_velocity_1e5_m_per_s": 2.6, "resistivity_times_mean_free_path_1e-16_ohm_m2": 60.3, "lowest_plasma_frequency_eV": 0.07, "highest_plasma_frequency_eV": 1.9, "resistivity_times_mean_free_path_along_best_axis_1e-16_ohm_m2": 37.9, "resistivity_times_mean_free_path_along_worst_axis_1e-16_ohm_m2": null}, "structure": {"cell": {"a": 3.852, "b": 3.874, "c": 5.521}, "sites": [["Co", "1a", 0, 0, 0], ["Cr", "1d", 0.5, 0.5, 0.0043], ["Se", "1b", 0, 0.5, 0.7425], ["Se", "1c", 0.5, 0, 0.264]], "relaxed_in": "r²SCAN+rVV10", "starting_structure": "a calculated one from the Alexandria database"}, "ground_state": {"method": "r²SCAN+rVV10", "program": "dft", "energy_above_hull_meV_per_atom": 179, "magnetic_order": "antiferromagnetic"}, "notes_on_the_results": {"notes": ["The plasma frequency is 1.90 eV along b, 1.78 along a and 0.07 along c, with a root mean square of 1.50. On their own k-mesh, these sums have 0.26 states per eV and atom at the Fermi level.", "The resistivity times λ is 37.9 × 10⁻¹⁶ Ω m² along b, 43.0 along a and 23000 along c, with a harmonic mean of 60.3. A product of over 999 isn't given as a value, since it is only rough, and the k-mesh's noise can make it far too low.", "A plasma frequency under 0.2 eV may be mostly the k-mesh's noise.", "The remaining notes are on the crystal's structure and ground state.", "The crystal's structure is within 0.1 Å of space group P-4m2.", "The crystal's relaxation began in space group Pm with 4 atoms in the primitive cell, and ended within 0.03 Å of the higher symmetry of space group Pmm2."]}, "run_times": {"this_property": ["r²SCAN+rVV10 single point with band energies, 5 runs (8 atoms, 1,350 k-points, spin-polarised): from 34 s (bands at 225 k-points) to 57 s (bands at 540 k-points) on 16 vCPUs (AMD EPYC), summing to 3.9 min.", "BoltzTraP2, band interpolation and Boltzmann transport, 3 runs (8 atoms, 10 bands): from 3 s (90 irreducible k-points) to 4 s (540 irreducible k-points) on 4 vCPUs (Intel Xeon), summing to 10 s.", "Together these used 63 vCPU-minutes."]}}